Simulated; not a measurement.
{"formula": "SrMnAs2", "space_group": "P4/nmm", "property": "Bader charges", "method": {"name": "r²SCAN, with Bader's analysis of the density", "program": "our DFT code", "known_error": "In our tests on over 100 crystals, our DFT code's and VASP's mean charges of an element differed by 0.01 e in the median, and by about 0.3 e at most, in perchlorates, where our DFT code's match a calculation with all the electrons."}, "notes": ["Sites are numbered by element in the order of the structure's list, and are given only where an element's atoms differ by 0.05 e or more.", "A Bader charge is not an oxidation state: in a salt it's usually smaller, and in an alloy it also counts how the atoms share the space.", "Our own script averages the atoms' charges, and gives any maximum of the density on a bond between two like atoms of a non-metal or metalloid to those atoms.", "Electrons between the atoms, as in an electride, count as an atom's unless the density has a maximum there.", "The remaining notes are on the crystal's structure and ground state.", "r²SCAN can give a metal moments that are too large, or that the real one lacks, and can choose the wrong order."], "caution": "The crystal's structure or ground state is in some doubt; see the notes after the results.", "structure": {"origin_choice": 2, "cell": {"a": 4.062, "c": 11.234}, "sites": [["Sr", "2c", 0.25, 0.25, 0.2795], ["Mn", "2a", 0.75, 0.25, 0], ["As", "2b", 0.75, 0.25, 0.5], ["As", "2c", 0.25, 0.25, 0.8637]], "relaxed_in": "r²SCAN", "starting_structure": "a calculated one from the Alexandria database"}, "values": {"mean_charges_e": {"Sr": 1.42, "Mn": 0.74, "As": -1.08}, "charges_of_unlike_sites_e": {"As1": -0.68, "As2": -1.48}, "mean_basin_volumes_Å3": {"Sr": 19.3, "Mn": 13.8, "As": 29.8}}, "ground_state": {"method": "r²SCAN", "program": "our DFT code", "energy_above_hull_meV_per_atom": 35, "magnetic_order": "antiferromagnetic"}, "notes_on_the_results": {"notes": ["The remaining notes are on the crystal's structure and ground state.", "The crystal lies 35 meV per atom above another structure of this formula, one from our own calculations in space group Imm2."]}, "run_times": {"this_property": ["Our DFT code, r²SCAN single point with Bader charges (8 atoms, 432 k-points, spin-polarised): 9.2 min on 4 vCPUs (AMD EPYC)."]}}